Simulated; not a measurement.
{"formula": "Sc3Ni20B6", "space_group": "Fm-3m", "property": "a calculation that gave no result", "of": {"calculation": "the vibrations' shifts with pressure"}, "method": {"name": "the vibrations' shifts with pressure, for the crystal as relaxed in r²SCAN", "program": "dft"}, "structure": {"cell": {"a": 10.541}, "sites": [["Sc", "4a", 0, 0, 0], ["Sc", "8c", 0.25, 0.25, 0.25], ["Ni", "32f", 0.3858, 0.3858, 0.3858], ["Ni", "48h", 0, 0.1717, 0.1717], ["B", "24e", 0.2677, 0, 0]], "relaxed_in": "r²SCAN", "starting_structure": "a calculated one from the Materials Project"}, "ground_state": {"method": "r²SCAN", "program": "dft", "energy_above_hull_meV_per_atom": 0, "magnetic_order": "none"}, "notes_on_the_results": {"notes": ["It was stopped before it finished."]}, "run_times": {"this_calculation": ["r²SCAN relaxation in a fixed cell, 3 runs (29 atoms, 7×7×7 k-mesh): from 26 s (3 steps) to 28 s (4 steps) on 16 vCPUs (Intel Xeon), summing to 82 s.", "r²SCAN DFPT Γ-point phonons with their ground state, 2 runs (29 atoms, 7×7×7 k-mesh): 3.6 to 4.0 h each on 16 vCPUs.", "r²SCAN DFPT Γ-point phonons with their ground state, unfinished (29 atoms, 7×7×7 k-mesh): 5.0 h on 16 vCPUs (Intel Xeon).", "Together these used 202 vCPU-hours."]}}